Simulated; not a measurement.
{"formula": "YAu2ZnGa2", "space_group": "P-3m1", "property": "Bader charges", "method": {"name": "r²SCAN, with Bader's analysis of the density", "program": "our DFT code", "known_error": "In our tests on over 100 crystals, our DFT code's and VASP's mean charges of an element differed by 0.01 e in the median, and by about 0.3 e at most, in perchlorates, where our DFT code's match a calculation with all the electrons."}, "notes": ["A Bader charge is not an oxidation state: in a salt it's usually smaller, and in an alloy it also counts how the atoms share the space.", "Our own script averages the atoms' charges, and gives any maximum of the density on a bond between two like atoms of a non-metal or metalloid to those atoms.", "Electrons between the atoms, as in an electride, count as an atom's unless the density has a maximum there.", "The values leave out spin–orbit coupling."], "values": {"mean_charges_e": {"Y": 1.76, "Au": -1.23, "Zn": 0.42, "Ga": 0.14}, "mean_basin_volumes_Å3": {"Y": 15.9, "Au": 24.7, "Zn": 13.4, "Ga": 16.5}}, "structure": {"cell": {"a": 4.38, "c": 6.729}, "sites": [["Y", "1a", 0, 0, 0], ["Au", "2d", "1/3", "2/3", 0.2989], ["Zn", "1b", 0, 0, 0.5], ["Ga", "2d", "1/3", "2/3", 0.7265]], "relaxed_in": "r²SCAN", "starting_structure": "a calculated one from the Alexandria database"}, "ground_state": {"method": "r²SCAN", "program": "our DFT code", "energy_above_hull_meV_per_atom": 56, "magnetic_order": "none"}, "run_times": {"this_property": ["Our DFT code, r²SCAN single point with Bader charges (6 atoms, 972 k-points): 23 s on 4 vCPUs (AMD EPYC)."]}}